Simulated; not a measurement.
{"formula": "Ta3InB2", "space_group": "P6_3/mmc", "property": "relaxed structure and formation energy", "method": {"name": "r²SCAN", "program": "dft", "known_error": "On alloys and other crystals with few anions or none in our tests, it missed measured formation enthalpies by 0.05 eV per atom and volumes by 1.5% on average. Its competing phases and elements may have used any of our builds. Put on one zero, their energies agreed within 0.13 meV per atom in nine of ten, but about one magnetic run in fifty ended in another state."}, "notes": ["A learned potential took the relaxation's first steps, and DFT finished it. No distortion of lower symmetry was looked for, except any that an order of spins or orbitals brings, so the crystal may be unstable against one.", "The values with spin–orbit coupling rest on a further run, with no atom moved. All the others leave it out.", "The hull is built from a list of measured and predicted phases of these elements, in the same method. Most of those were relaxed by a learned potential and then loosely by DFT, which in a few left the potential's cell as it was.", "In our tests the cohesive energies of 22 transition metals missed by 0.4 eV per atom on average, and a compound carries its elements' errors in proportion.", "The states at the Fermi level are averaged over about 0.1 eV.", "A label such as Ta1 counts that element's sites, in the structure's order.", "Our list of phases has no other structure of this formula, so none was compared."], "structure": {"cell": {"a": 3.266, "c": 19.427}, "sites": [["Ta", "2a", 0, 0, 0], ["Ta", "4f", "1/3", "2/3", 0.1276], ["In", "2b", 0, 0, 0.25], ["B", "4f", "1/3", "2/3", 0.5689]], "relaxed_in": "r²SCAN", "before_relaxation": {"source": "a calculated one from the Open Quantum Materials Database", "space_group": "P6_3/mmc", "cell": {"a": 3.281, "c": 19.481}, "sites": [["Ta", "2a", 0, 0, 0], ["Ta", "4f", "1/3", "2/3", 0.1279], ["In", "2b", 0, 0, 0.25], ["B", "4f", "1/3", "2/3", 0.5688]]}}, "values": {"formation_energy_eV_per_atom": -0.545, "energy_above_hull_meV_per_atom": 73, "cohesive_energy_eV_per_atom": 6.99, "band_gap_eV": 0.0, "states_at_fermi_level_per_eV_per_atom": 0.31, "unenhanced_sommerfeld_coefficient_mJ_per_K2_per_mol_of_atoms": 0.74, "density_g_per_cm3": 12.57, "volume_Å3_per_atom": 14.96, "magnetic_order": "none", "formation_energy_with_spin_orbit_eV_per_atom": -0.553, "band_gap_with_spin_orbit_eV": 0.0, "states_at_fermi_level_with_spin_orbit_per_eV_per_atom": 0.28, "dimensions_of_bonding": 3, "is_polar": false, "nearest_neighbours_Å": {"Ta–B": 2.2, "Ta–In": 3.03}, "neighbours": {"Ta1": "6 B at 2.31 Å and 12 Ta (6 at 3.12 and 6 at 3.27 Å) [TaB₆ octahedron]", "Ta2": "3 B at 2.20 Å, 3 In at 3.03 Å and 9 Ta (3 at 3.12 and 6 at 3.27 Å)", "In": "6 Ta at 3.03 Å and 6 In at 3.27 Å [anticuboctahedron]", "B": "6 Ta (3 at 2.20 and 3 at 2.31 Å) [BTa₆ octahedron, angles 87 to 96°]"}, "lowest_mixture_of_other_formulas": [{"formula": "Ta3B2", "space_group": "P4/mbm", "share_of_atoms": 0.833, "formation_energy_eV_per_atom": -0.741, "structure_is_from": "the Materials Project"}, {"formula": "In", "share_of_atoms": 0.167}], "energy_above_that_mixture_meV_per_atom": 73}, "notes_on_the_results": {"notes": ["The formation energy is relative to bcc Ta, tetragonal In and α-rhombohedral B.", "No lower state came from starting with parallel spins."]}, "run_times": {"relaxation_and_ground_state": ["The learned potential PET-MAD, first guess at the structure, which DFT may not use (12 atoms): 11 s on 4 vCPUs (AMD EPYC).", "r²SCAN single point, 5 runs (12 atoms): from 10 s (242 k-points, light settings) to 18 s (242 k-points, spin-polarised, light settings) on 4 vCPUs (Intel Xeon), summing to 74 s.", "r²SCAN relaxation (12 atoms, 288 k-points, 5 steps): 6 s on 16 vCPUs (AMD EPYC).", "r²SCAN single point with band energies (12 atoms, 288 k-points, bands at 138 k-points): 5 s on 16 vCPUs (AMD EPYC).", "r²SCAN single point with density of states (12 atoms, 162 k-points, 1,296-point k-mesh for the density of states): 17 s on 4 vCPUs (Intel Xeon).", "r²SCAN+SOC single point with density of states (12 atoms, 162 k-points, 1,296-point k-mesh for the density of states): 30 s on 16 vCPUs (Intel Xeon).", "Together these used 18 vCPU-minutes."]}}